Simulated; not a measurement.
{"formula": "NbV3O10", "space_group": "P-4m2", "property": "Pockels effect", "method": {"name": "r²SCAN perturbation theory for χ⁽²⁾, the Raman tensors and the Born charges, and r²SCAN+rVV10 finite displacements for the vibrations at Γ, in a clamped cell at 0 K and at low optical frequency", "program": "The DFT code, with our own scripts for combining those by Veithen, Gonze and Ghosez's formula", "known_error": "In our tests of χ⁽²⁾, from which the electrons' part follows, on 17 crystals with gaps over 1.5 eV in r²SCAN, a main entry was typically 15% from the one measured with infrared light and at worst 3 times it, in NaNO₂, and small entries were far rougher."}, "notes": ["The electrons' response keeps r²SCAN's own gap, which is about 1.5 eV on its k-mesh, though a mesh can miss the band edges. The electrons' part of r doesn't rest on the vibrations, and is given for its own best directions.", "The remaining notes are on the crystal's structure and ground state.", "The gap in r²SCAN+rVV10 is typically 20 to 30% too narrow, by our tests."], "structure": {"cell": {"a": 6.606, "c": 4.111}, "sites": [["Nb", "1a", 0, 0, 0], ["V", "1b", 0.5, 0.5, 0], ["V", "2g", 0, 0.5, 0.1527], ["O", "2g", 0, 0.5, 0.7663], ["O", "4j", 0.2278, 0, 0.7417], ["O", "4k", 0.2836, 0.5, 0.2299]], "relaxed_in": "r²SCAN+rVV10", "starting_structure": "a calculated one from the Materials Project"}, "values": {"largest_r_pm_per_V": null, "largest_n3r_pm_per_V": null, "largest_n3r_over_the_permittivity_along_the_field_pm_per_V": null, "largest_electrons_part_pm_per_V": 0.08, "refractive_indices_for_light_polarised": {"across c": 2.489, "along c": 1.858}}, "ground_state": {"method": "r²SCAN+rVV10", "program": "dft", "energy_above_hull_meV_per_atom": 98, "magnetic_order": "none"}, "notes_on_the_results": {"notes": ["No r is given. A vibration at Γ is imaginary, at 50i cm⁻¹, so in r²SCAN+rVV10 the crystal would distort, unless zero-point motion or heat holds it. The ions' response is given only at a minimum. That vibration's kinetic energy is 100% O. Moving the atoms along the vibration at 50i cm⁻¹ would lower the space group to P-4."]}, "run_times": {"this_property": ["r²SCAN DFPT Raman tensors and χ⁽²⁾ with their ground state (14 atoms, 96 k-points, further k-points of its own for the field's response): 76 s on 16 vCPUs (AMD EPYC).", "r²SCAN+rVV10 finite-difference Γ-point phonons with their ground state (14 atoms, 80 k-points): 55 s on 16 vCPUs (AMD EPYC).", "r²SCAN DFPT permittivity and Born charges with their ground state (14 atoms, 80 k-points, further k-points of its own for the field's response): 22 s on 16 vCPUs (AMD EPYC).", "Together these used 41 vCPU-minutes."]}}